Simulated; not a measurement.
{"formula": "In5Bi6", "space_group": "Immm", "property": "optical response and colour of a metal", "method": {"name": "r²SCAN+rVV10", "program": "dft", "known_error": "In our tests on 21 metals, its reflectance near 633 nm missed the measured one by 4 percentage points in the median, but by 19 to 28 in copper, TiN and AuAl₂, and in an earlier test by 38 in VN."}, "notes": ["The spectrum is that of independent particles, without local fields or spin–orbit coupling. The free electrons' damping isn't calculated, but taken as 0.1 eV. The transitions between bands are smeared by 0.1 eV, and their lifetimes, which would smooth peaks and dips, are left out.", "A reflectance is a flat surface's at normal incidence, and the colour is that of its mirror reflection in daylight. They and ε are means over polarisations. The film is free-standing and has that mean ε, and the sunlight is AM1.5G. The sphere is far smaller than the wavelength, and a value for a range is a mean over photon energy.", "The lowest plasmon is taken as the first energy at which ε₁ rises through zero with an ε₂ under 2, or under 5 if that zero is sharp. The strongest peak of energy loss can lie far higher. Over 8 eV ε₁ often grazes zero, so the plasmon can be many eV wide, and another zero could have counted. Its energy hasn't been tested against measurement."], "values": {"unscreened_plasma_energy_of_free_electrons_eV": 5.26, "least_unscreened_plasma_energy_over_polarisations_eV": 4.81, "polarisation_of_plasmon_and_onset": "along a", "lowest_plasmon_eV": 12.47, "interband_onset_eV": null, "reflectance_percent": {"450 nm": 76, "550 nm": 74, "633 nm": 75, "650 nm": 75}, "permittivity_at_633_nm": {"ε1": -23, "ε2": 30}, "interband_ε2": {"0.5 eV": 133, "0.75 eV": 99, "1 eV": 74, "1.25 eV": 53, "1.5 eV": 45, "2 eV": 29, "3 eV": 13, "5 eV": 3.0}, "plasmonic_quality_−ε1/ε2_at_633_nm": 0.75, "colour_CIELAB": {"L*": 89, "a*": 1, "b*": -1, "C*": 1}, "sunlight_absorbed_by_an_opaque_piece_percent": 23, "daylight_through_a_10_nm_film_percent": 13, "width_of_hyperbolic_range_eV": 0.0, "absorption_of_a_small_sphere_in_water_um2_per_um3": {"400 to 700 nm": 8.0, "700 to 1350 nm": 2.3}, "mean_interband_ε2_from_800_to_2500_nm": 77}, "structure": {"cell": {"a": 4.288, "b": 9.027, "c": 17.01}, "sites": [["In", "2a", 0, 0, 0], ["In", "4i", 0, 0, 0.2784], ["In", "4j", 0.5, 0, 0.1376], ["Bi", "4h", 0, 0.1697, 0.5], ["Bi", "8l", 0, 0.2812, 0.1421]], "relaxed_in": "r²SCAN+rVV10", "starting_structure": "a calculated one from the Alexandria database"}, "ground_state": {"method": "r²SCAN+rVV10", "program": "dft", "energy_above_hull_meV_per_atom": 97, "magnetic_order": "none"}, "notes_on_the_results": {"notes": ["The free electrons' plasma energy is 5.26 eV (5.8 along a, 5.1 along b and 4.8 along c). The plasmon is given for light polarised along a, where the crystal conducts best. With the transitions between bands, the lowest plasmon lies at 12.47 eV, where that polarisation's ε₁ rises through zero and ε₂, with the free electrons' part, is 0.46.", "For light polarised along a, the ε₂ of the transitions between bands is already over 1 at 0.3 eV, the lowest energy that is looked at, so no onset is given. A clear window, in which it stays under 1 just above the plasmon, is looked for only where the plasmon lies under 5 eV.", "At 633 nm, depending on the polarisation, it reflects 77% along a, 71% along b and 77% along c, a contrast of 6 points.", "The absorption of a small sphere of it in water has no strong, clear peak between 0.5 and 5 eV, but rises to 90 μm² per μm³ by 5 eV. The sphere's plasmon needs ε₁ near −3.5 and a small ε₂.", "The remaining notes are on the crystal's structure and ground state.", "The crystal's relaxation began in space group C2/m with 11 atoms in the primitive cell, and ended within 0.03 Å of the higher symmetry of space group Immm."]}, "run_times": {"this_property": ["r²SCAN+rVV10 single point with independent-particle optics (11 atoms, 192 k-points, 96-point k-mesh for the optics, 169 bands, k·p interpolation between the k-points): 55 s on 16 vCPUs (AMD EPYC)."]}}